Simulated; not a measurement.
{"formula": "MnFeAs", "space_group": "P4/nmm", "property": "vacancy", "of": {"defect": "Mn vacancy", "charge": 0}, "method": {"name": "r²SCAN supercell, relaxed in a fixed cell", "program": "dft", "known_error": "In 25 pure metals the vacancy's energy was 0.3 eV from the measured one on average and up to 1.1 eV off; no alloy or metallic compound was checked, and of magnetic compounds only two oxides, whose O vacancies were 0.3 and 0.9 eV too high."}, "notes": ["It is in a ferrimagnetic supercell of 48 atoms that repeats every 9.8 Å.", "In the compound the chemical potential of Mn is at most its element's, and wherever it is lower, the vacancy costs less by as much.", "The remaining notes are on the crystal's structure and ground state.", "r²SCAN puts the magnetic metals Cr, Fe and Co too low in energy beside many of their compounds, so one that has been made can seem unstable, most of all where that element is among its competing phases.", "A non-collinear magnetic order, of which none was calculated, may be lower.", "In square sheets of Fe in tetrahedra, r²SCAN gives moments that are too large, and often a gap. Real crystals with such sheets are mostly metals, with smaller moments or, as in FeSe and LiFeAs, no magnetic order.", "r²SCAN can give a metal moments that are too large, or that the real one lacks, and can choose the wrong order.", "r²SCAN's large moments on Mn made several metals' volumes over 5% too large in our tests."], "caution": "The crystal's structure or ground state is in some doubt; see the notes after the results.", "structure": {"origin_choice": 2, "cell": {"a": 3.693, "c": 6.435}, "sites": [["Mn", "2c", 0.25, 0.25, 0.3435], ["Fe", "2a", 0.75, 0.25, 0], ["As", "2c", 0.25, 0.25, 0.7325]], "relaxed_in": "r²SCAN", "starting_structure": "a calculated one from the Materials Project"}, "values": {"formation_energy_with_its_atom_put_in_its_element_eV": 0.27, "the_same_with_no_atom_moved_eV": 0.37, "element_as": "antiferromagnetic δ-Mn (space group Im-3m, lower in r²SCAN than its usual form)", "change_of_net_moment_muB": -4.1}, "ground_state": {"method": "r²SCAN", "program": "dft", "energy_above_hull_meV_per_atom": 4, "magnetic_order": "ferrimagnetic", "kind_of_order_is_decided_in_this_method": false}, "notes_on_the_results": {"notes": ["A magnetic order or a slight distortion makes its Mn atoms unlike, and this is the cheapest that was calculated.", "Relaxing moves the nearest atoms: 5 As by 0.04 Å inwards on average; 4 Fe by 0.01 Å inwards.", "A learned potential (PET-OMat) gave DFT its first guesses, and found no other low minimum by pushing the atoms around this vacancy. Also relaxed: another Mn, 0.32 eV higher (its largest move is As's 0.07 Å). That comparison is only on the relaxation's coarser k-points.", "The remaining notes are on the crystal's structure and ground state.", "The magnetic order is undecided, since the lowest states are too close to rank with confidence.", "In its magnetic order, a distortion shifts atoms by up to 0.02 Å, which is averaged out in the structure that is given."]}, "run_times": {"this_property": ["The learned potential PET-OMat, relaxations of a supercell with a vacancy (47 atoms, 2 defect positions): 47 s on 16 vCPUs (AMD EPYC).", "r²SCAN relaxation in a fixed cell, 3 runs (3×3×3 k-mesh, spin-polarised): from 57 s (48 atoms, 5 steps) to 62 s (47 atoms, 4 steps) on 16 vCPUs (AMD EPYC), summing to 3.0 min.", "r²SCAN single point, 2 runs (6 atoms, spin-polarised): 10 s (216 k-points) and 36 s (1,536 k-points) on 4 vCPUs (AMD EPYC).", "r²SCAN single point, 3 runs (47 atoms, spin-polarised): from 37 s (3×3×3 k-mesh) to 2.0 min (192 k-points) on 16 vCPUs (AMD EPYC), summing to 3.4 min.", "Together these used 2.0 vCPU-hours.", "Its runs, timed or not, include those on the perfect crystal, but not any shared ones behind its element's energy."]}}